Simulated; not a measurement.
{"formula": "Pr6N3S4Br", "space_group": "Pnma", "property": "effective masses", "method": {"name": "r²SCAN without spin–orbit coupling or phonons, as the bare bands' conductivity masses, averaged over each edge's carriers at 300 K", "program": "Our DFT code and BoltzTraP2 26.3.1", "known_error": "We have no test with 4f electrons in the core, and in our tests against HSE06 with spin–orbit coupling, r²SCAN's mean masses were 8% off for the electrons of 12 semiconductors and 13% off for the holes of nine, which were mostly too light."}, "notes": ["A carrier's mass is the harmonic mean over directions.", "The distance to the next band is the least at one k-point, among the states within 0.1 eV of the edge.", "Real 4f levels, which are left out, can lie within the gap, and then take the place of a band edge.", "Spin–orbit coupling splits a degenerate valence top, and can make the holes' density-of-states mass lighter.", "Values are capped at 50 mₑ. A heavier mass is only rough, and the interpolation's noise can make it far too light.", "Coordinates of k are in the reciprocal axes of the conventional cell.", "The remaining notes are on the crystal's structure and ground state.", "Pr is calculated as trivalent, with its 4f electrons held in the core, so their moment and levels are left out. Its PAW file is pslibrary's, regenerated with an added f projector that was set by agreement with VASP.", "The gap in r²SCAN is typically 20 to 30% too narrow, by our tests."], "structure": {"cell": {"a": 11.599, "b": 4.066, "c": 27.593}, "sites": [["Pr", "4c", 0.0581, 0.25, 0.078], ["Pr", "4c", 0.0615, 0.25, 0.8072], ["Pr", "4c", 0.0994, 0.25, 0.5356], ["Pr", "4c", 0.1251, 0.25, 0.2835], ["Pr", "4c", 0.2549, 0.25, 0.6711], ["Pr", "4c", 0.2515, 0.25, 0.9359], ["N", "4c", 0.3867, 0.25, 0.7379], ["N", "4c", 0.4014, 0.25, 0.9861], ["N", "4c", 0.4381, 0.25, 0.6254], ["S", "4c", 0.2935, 0.25, 0.1023], ["S", "4c", 0.3095, 0.25, 0.3622], ["S", "4c", 0.357, 0.25, 0.4942], ["S", "4c", 0.3646, 0.25, 0.2355], ["Br", "4c", 0.4613, 0.25, 0.8627]], "relaxed_in": "r²SCAN", "starting_structure": "a measured one from the Crystallography Open Database"}, "values": {"electron_mass_mₑ": 2.0, "electron_masses_by_direction_mₑ": {"along a": 1.4, "along b": 1.5, "along c": 11}, "electron_density_of_states_mass_mₑ": 2.5, "effective_density_of_conduction_states_at_300_K_per_cm3": 9.7e+19, "conduction_bottom_at": "Γ", "distance_to_the_next_conduction_band_eV": 0.0, "hole_mass_mₑ": 1.9, "hole_masses_by_direction_mₑ": {"along b": 0.72, "along a": 5.8, "along c": "over 50"}, "hole_density_of_states_mass_mₑ": 3.7, "effective_density_of_valence_states_at_300_K_per_cm3": 1.8e+20, "valence_top_at": "zone-boundary point k = (0, 0.5, 0.5)", "distance_to_the_next_valence_band_eV": 0.0}, "ground_state": {"method": "r²SCAN", "program": "our DFT code", "energy_above_hull_meV_per_atom": 0, "magnetic_order_without_4f_moments": "none"}, "notes_on_the_results": {"notes": ["Two bands meet at the conduction bottom, to within 5 meV.", "Holes, whose edge lies at the zone-boundary point k = (0, 0.5, 0.5): 0.72 mₑ along b, 5.79 along a and 340 along c, with a harmonic mean of 1.92. Their density-of-states mass, with all bands and valleys, is 3.70 mₑ. Two bands meet at the edge, to within 5 meV."]}, "run_times": {"this_property": ["Our DFT code, r²SCAN single point with band energies, 7 runs (56 atoms, 10 k-points): from 14 s (bands at 1 k-point) to 5.6 min (bands at 320 k-points) on 16 vCPUs (AMD EPYC), summing to 17 min.", "BoltzTraP2, band interpolation and Boltzmann transport (56 atoms, 12 bands, 309 irreducible k-points): 4 s on 4 vCPUs (AMD EPYC).", "Together these used 4.6 vCPU-hours."]}}